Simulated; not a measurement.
{"formula": "KIO3", "space_group": "R3c", "property": "surface energy and band edges", "of": {"face": "(0 1 -1 2)", "terminations": ["O, with I at 0.42 Å beneath it as cut", "K, with O at 0.47 Å beneath it as cut"]}, "method": {"name": "r²SCAN on a slab", "program": "dft"}, "notes": ["The cut breaks 15.1 K–O (2.82 to 3.00 Å) bonds per nm², for the two new faces together.", "The slab's two sides differ, so its energy and stress are their means, and any pair of numbers is in the order of the terminations.", "The slab is bare and stoichiometric. A learned potential (PET-OMat) chose its cut.", "The values leave out spin–orbit coupling.", "The remaining notes are on the crystal's structure and ground state.", "The gap in r²SCAN is typically 20 to 30% too narrow, by our tests.", "With spin–orbit coupling a gap in r²SCAN is usually too narrow, so it needn't be nearer the real one than the gap without."], "caution": "Some of these results are doubtful; see the notes after them.", "structure": {"cell": {"a": 6.295, "c": 15.536}, "sites": [["K", "6a", 0, 0, 0], ["I", "6a", 0, 0, 0.2496], ["O", "18b", 0.047, 0.4632, 0.4711]], "relaxed_in": "r²SCAN", "starting_structure": "a calculated one from the Materials Project", "slab": {"atoms": 50, "thickness_A": 22.3, "surface_cell": {"a": 6.29, "b": 6.33, "gamma": 90.0}}}, "values": {"mean_surface_energy_J_per_m2": null, "ionisation_energy_eV": null, "electron_affinity_eV": null}, "ground_state": {"method": "r²SCAN", "program": "dft", "energy_above_hull_meV_per_atom": 0, "magnetic_order": "none"}, "notes_on_the_results": {"notes": ["Those differ slightly, which adds to the error of any difference between the runs, and can by itself fail a check.", "As cut, the slab has an electric field inside, from a polar cut or from charge that passes between its sides, and it wasn't relaxed. Another termination of this face needn't have one. Such a field tilts a slab's levels, and makes its energy depend on its thickness. So its figures are unreliable, and none is given as a value."], "on_the_method": {"known_error": "None applies, since it gives no value."}}, "run_times": {"this_property": ["The learned potential PET-OMat, first guess at the structure, which DFT may not use (10 atoms): 12 s on 4 vCPUs (AMD EPYC).", "The learned potential PET-OMat, screening and relaxations of candidate slabs, 5 runs (at most 128 atoms): from 1.7 min (1 face) to 7.0 min (13 faces) on 16 vCPUs, summing to 17 min.", "r²SCAN single point, 15 runs: from 14 s (40 atoms, 16 k-points, cell with vacuum) to 17 min (100 atoms, 49 k-points, cell with vacuum) on 16 vCPUs (AMD EPYC), summing to 40 min.", "r²SCAN single point, 6 runs: from 14 s (10 atoms, 80 k-points) to 25 s (20 atoms, 40 k-points) on 4 vCPUs (AMD EPYC), summing to 1.8 min.", "r²SCAN relaxation in a fixed cell, 2 runs (6 k-points, cell with vacuum, 6 steps): 25 s (40 atoms) and 30 s (60 atoms) on 16 vCPUs (AMD EPYC).", "r²SCAN single point with band energies (60 atoms, 12 k-points, bands at 20 k-points, cell with vacuum): 86 s on 16 vCPUs (AMD EPYC).", "r²SCAN single point with band energies, 2 runs (10 atoms, bands at 1 k-point): 7 s (50 k-points) and 7 s (3×3×3 k-mesh) on 4 vCPUs (AMD EPYC).", "r²SCAN single point, 2 runs (50 atoms, cell with vacuum): 88 s (16 k-points) and 3.5 min (81 k-points) on 16 vCPUs (AMD EPYC).", "HSE06 single point (10 atoms, 3×3×3 k-mesh): 8 s on 16 vCPUs (AMD EPYC).", "Together these used 17 vCPU-hours.", "These runs were for 6 cuts of its faces together."]}}